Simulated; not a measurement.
{"formula": "CoZn5", "space_group": "P-62m", "property": "magnetocrystalline anisotropy and orbital moments", "method": {"name": "r²SCAN with spin–orbit coupling, in the projected form, by second variation, summed by tetrahedra", "program": "dft", "known_error": "On 20 ferromagnetic metals in our tests, given their measured structures and orders, it had the measured easy direction for 16 and the anisotropy constant within a factor of two for 10, but another order can reverse its sign. r²SCAN has no unique form for spins that can tilt. On 60 random magnets with small cells, in the DFT code but with smearing, older PAW data and coarser k-meshes, the spin–orbit part in its multicollinear form, which we trust less, differed from the projected form's by a median of 21%, and had the other sign for 6. In the projected form, second variation came within 10% of self-consistent runs for 56 of the 58 of those that had both."}, "notes": ["In the calculated order, spins are opposed in all of the Co–Co pairs at 4.19 Å and in none at 4.65 Å. The real crystal's pattern can be another.", "The anisotropy is for 0 K, and includes the dipolar energy. We haven't tested the orbital moments against measurements.", "The remaining notes are on the crystal's structure and ground state.", "r²SCAN puts the magnetic metals Cr, Fe and Co too low in energy beside many of their compounds, so one that has been made can seem unstable, most of all where that element is among its competing phases.", "r²SCAN can give a metal moments that are too large, or that the real one lacks, and can choose the wrong order."], "caution": "The crystal's structure or ground state is in some doubt; see the notes after the results.", "values": {"anisotropy_constant_MJ_per_m3": -0.21, "anisotropy_energy_meV_per_magnetic_atom": -0.1, "easy_plane_at_right_angles_to": "c", "direction_is_clear_of_the_k_point_error": true, "orbital_moments_μB": {"spins along c": {"Co": 0.095}, "spins along a": {"Co": 0.108}}}, "structure": {"cell": {"a": 4.653, "c": 4.191}, "sites": [["Co", "1a", 0, 0, 0], ["Zn", "2c", "1/3", "2/3", 0], ["Zn", "3g", 0.3254, 0, 0.5]], "relaxed_in": "r²SCAN", "starting_structure": "a calculated one from the Alexandria database"}, "ground_state": {"method": "r²SCAN", "program": "dft", "energy_above_hull_meV_per_atom": 83, "magnetic_order": "antiferromagnetic"}, "notes_on_the_results": {"notes": ["Spin–orbit coupling is added to the collinear state by second variation. In r²SCAN the spin moments within atomic spheres are Co ±1.30 μB.", "The spins lie in the plane at right angles to c. Along c they cost 0.105 meV per magnetic atom more, so K = −0.213 MJ/m³, to within about 0.024 from the k-points and how they are summed.", "In meV per magnetic atom, the energy along a less that along c is made of −0.097 from spin–orbit coupling in second variation with smearing, −0.001 from removing the smearing and −0.007 from the dipolar fields between the atoms (without a sample's shape). Half the change in each element's spin–orbit energy is Co −0.045, Zn −0.050. That splits what two elements cause together equally between them, and would add up to the first part if second order were exact.", "Orbital moments are means over a site's atoms, projected on orthogonalised (Löwdin) atomic orbitals, in second variation, and positive where parallel to the atom's spin.", "The dipolar part is summed over the spin density of the run without spin–orbit coupling. It leaves out each atom's field on itself, taking an atom to be all the points that lie nearest to it.", "In its projected form, r²SCAN sees the spin density only along the direction that is being tested, so a tilt of the spins away from that direction has no exchange field.", "By the DFT code's own check, the state without spin–orbit coupling may be unstable. No lower one was sought, and it could have another anisotropy.", "The finest k-mesh has 2,560 points. The directions' energies are summed on it by tetrahedra, which have no smearing but converge more slowly with the k-mesh. The density, the spin and orbital moments and the elements' shares have a Gaussian smearing of 0.1 eV. The PAW data and the cutoff, of 561 eV, are the defaults of the DFT code.", "The remaining notes are on the crystal's structure and ground state.", "Another structure of this formula, one from Alexandria in space group Cmmm, lies 18 meV per atom below the crystal."]}, "run_times": {"this_property": ["r²SCAN single point (12 atoms, 320 k-points, spin-polarised): 37 s on 4 vCPUs (Intel Xeon).", "NumPy and SciPy, dipolar sum over the spin density: 8 s on 4 vCPUs (Intel Xeon).", "r²SCAN single point with force-theorem magnetic anisotropy, continued from the converged state (12 atoms, 320 k-points, 2,560-point k-mesh for the non-self-consistent bands, spin-polarised): 8.9 min on 4 vCPUs (Intel Xeon).", "Together these used 39 vCPU-minutes."]}}